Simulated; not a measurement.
{"formula": "RbAgUTe3", "space_group": "Cmcm", "property": "magnetic ground state among collinear orders", "method": {"name": "r²SCAN+rVV10", "program": "dft", "known_error": "On compounds of Ce, Yb and the actinides in our tests, it told rightly whether a magnet has a net moment or is an antiferromagnet in 29 of 41, and gave moments to 30 of 43 that have no magnetic order. Its competing phases and elements may have used any of our builds. Put on one zero, their energies agreed within 0.13 meV per atom in nine of ten, but about one magnetic run in fifty ended in another state."}, "notes": ["The moments are spins alone, and a site's is that within a sphere whose radius is about 0.4 of its atom's shortest bond.", "A label such as Te1 counts that element's sites, in the structure's order.", "The values with spin–orbit coupling rest on a further run, with no atom moved and the spins started along c. All the others leave it out. A small change in an actinide's spin doesn't show that the coupling matters little.", "A partly filled 5f shell has several states in r²SCAN, and a calculation can end in one that is up to 0.1 eV per atom above the lowest, with another gap and another ranking of the magnetic orders.", "The moments on uranium are the spins alone, without the orbital moment, which opposes the spin and is usually as large or larger. The real moments on uranium, and their order, may be quite different, or they may vanish.", "The fillings of the 5f orbitals in these states weren't compared, so some of the difference between them may not be a coupling of the spins.", "With moments on an open 5f shell, the gap in r²SCAN+rVV10 was typically one to two thirds of HSE06's in our tests, both without spin–orbit coupling, which may narrow them.", "With spin–orbit coupling a gap in r²SCAN+rVV10 is usually too narrow, so it needn't be nearer the real one than the gap without."], "caution": "Some of these results are doubtful; see the notes after them.", "values": {"magnetic_order": "antiferromagnetic", "kind_of_order_is_decided_in_this_method": true, "net_moment_μB_per_formula_unit": 0.0, "site_moments_μB": {"U": [2.19, -2.19], "Te1": [0.06, -0.06]}, "with_spin_orbit": {"sizes_of_spin_moments_μB": {"U": 2.03}}, "without_it_on_the_same_k_points": {"sizes_of_spin_moments_μB": {"U": 2.19}}, "list_of_orders": [{"order": "the ground state's order (spins opposed in all of the U–U pairs at 4.44 Å, none at 5.74 Å and half at 8.27 Å)", "energy_meV_per_magnetic_atom": -23}, {"order": "spins opposed in all of the U–U pairs at 4.44 Å, half at 5.74 Å and half at 8.27 Å", "energy_meV_per_magnetic_atom": -19.7}, {"order": "spins opposed in all of the U–U pairs at 4.44 Å, all at 5.74 Å and half at 8.27 Å", "energy_meV_per_magnetic_atom": -16.3}, {"order": "spins opposed in none of the U–U pairs at 4.44 Å, none at 5.74 Å and all at 8.27 Å", "energy_meV_per_magnetic_atom": -0.5}, {"order": "parallel spins", "energy_meV_per_magnetic_atom": 0}]}, "structure": {"cell": {"a": 4.446, "b": 15.83, "c": 11.549}, "sites": [["Rb", "4c", 0, 0.2494, 0.25], ["Ag", "4c", 0, 0.5393, 0.25], ["U", "4a", 0, 0, 0], ["Te", "4c", 0, 0.9319, 0.25], ["Te", "8f", 0, 0.3679, 0.5473]], "relaxed_in": "r²SCAN+rVV10", "starting_structure": "a calculated one from the Open Quantum Materials Database"}, "ground_state": {"method": "r²SCAN+rVV10", "program": "dft", "energy_above_hull_meV_per_atom": 0}, "notes_on_the_results": {"notes": ["By their coarse meshes of k-points, the list's energies can be several meV off.", "Spins are opposed in all of the U–U pairs at 4.45 Å and in none at 5.77 Å. The spins form alternating (110) layers, 4.3 Å apart.", "This is the lowest state found from ten collinear starts. The list's distances and energies, per U, are from rougher runs with fewer k-points, on the structure relaxed from parallel spins. With the two compared states relaxed and with the full k-points, this state lies 27 meV per U below parallel spins. The list leaves out further states, from −0.2 up. In the list, the states at −0.5 and 0 are metals.", "The ground state's band edges weren't searched for again with spin–orbit coupling, so its gap with that may be too wide."]}}